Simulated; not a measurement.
{"formula": "MgAu2", "space_group": "Cmcm", "property": "electric field gradients and quadrupole couplings", "method": {"name": "r²SCAN", "program": "dft", "known_error": "These runs use's own PAW data, which differ from the ground state's."}, "notes": ["The gradients are for atoms at rest. Vzz is the tensor's principal value of largest size. A coupling is the size of eQVzz/h, for the isotope's tabulated quadrupole moment Q (Stone, IAEA, INDC(NDS)-0833, 2021). A site's number counts its element's sites in the structure's order.", "Spin–orbit coupling is left out, which can move the gradients at and beside Au. In our tests it moved some heavy elements' by next to nothing, and Bi's in Bi₂Se₃ by over half."], "caution": "Some of these results are doubtful; see the notes after them.", "values": {"sites": {"Mg": {"Vzz_1e21_V_per_m2": -0.18, "asymmetry": 0.33, "isotope": "25Mg", "quadrupole_coupling_size_MHz": 0.879, "highest_NQR_line_MHz": 0.258}, "Au1": {"Vzz_1e21_V_per_m2": 12.6, "asymmetry": 0.69, "Vzz_axis": "along a", "isotope": "197Au", "quadrupole_coupling_size_MHz": 167, "highest_NQR_line_MHz": 89.8}, "Au2": {"Vzz_1e21_V_per_m2": 6.52, "asymmetry": 0.18, "Vzz_axis": "along b", "isotope": "197Au", "quadrupole_coupling_size_MHz": 86.3, "highest_NQR_line_MHz": 43.4}}}, "structure": {"cell": {"a": 3.897, "b": 12.834, "c": 4.171}, "sites": [["Mg", "4c", 0, 0.094, 0.25], ["Au", "4c", 0, 0.4255, 0.25], ["Au", "4c", 0, 0.7533, 0.25]], "relaxed_in": "r²SCAN", "starting_structure": "a calculated one from the Alexandria database"}, "ground_state": {"method": "r²SCAN", "program": "dft", "energy_above_hull_meV_per_atom": 4, "magnetic_order": "none"}, "notes_on_the_results": {"notes": ["By Löwdin's projections in the DFT code, Au1's d orbitals hold 9.81 electrons, and dxy + dx²−y² − (dxz + dyz)/2 − dz² is −0.01, with z along the axis of Vzz; Au2's d orbitals hold 9.79 electrons, and dxy + dx²−y² − (dxz + dyz)/2 − dz² is −0.02, with z along the axis of Vzz. These counts move charge from anions to cations, so they compare only between sites with like neighbours, and to about 0.03 electron. A positive imbalance makes Vzz more positive, but uneven p orbitals, which aren't counted, often outweigh it.", "The gradient at Au1 and Au2 is less sure than the known error says. Those of linear gold(I) were 11 to 38% too small, and those of square-planar gold(III) up to 1.9 mm/s off, most of all where the measured one is near zero.", "At Mg, a coarser mesh of k-points may change the gradient by up to a quarter, or by 0.04 × 10²¹ V/m² where it is small.", "The remaining notes are on the crystal's structure and ground state.", "The crystal's relaxation moved far from the starting structure."]}, "run_times": {"this_property": ["r²SCAN single point with electric field gradients (6 atoms, 3,822 k-points): 76 s on 4 vCPUs (Intel Xeon).", "r²SCAN single point with electric field gradients on a coarser k-mesh as a check (6 atoms, 1,920 k-points): 64 s on 4 vCPUs (Intel Xeon).", "r²SCAN single point (6 atoms, 864 k-points): 23 s on 4 vCPUs (AMD EPYC).", "Together these used 11 vCPU-minutes."]}}